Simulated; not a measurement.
{"formula": "Fe", "space_group": "Fm-3m", "property": "phonon spectrum", "method": {"name": "harmonic phonons by finite displacements in r²SCAN", "program": "Our DFT code for the forces and phonopy 4.13 for the interpolation, with our own scripts for the force constants and sums", "known_error": "In our tests of r²SCAN, 11 of 136 crystals with a measured structure had an imaginary mode, and in 7 crystals whose lowest mode was at 20i to 73i cm⁻¹, VASP's lay within 9 cm⁻¹ of it."}, "notes": ["The force constants are from frozen waves at 11 distinct wavevectors, on a superlattice that is at least 12 Å across.", "The electrons are smeared by 0.15 eV, which weakens any anomaly that comes from the Fermi surface.", "The zone's boundary is listed only where a wave doubles the cell.", "The k-points can move a metal's low modes far: in our tests a denser mesh raised one by half in one metal, and made a large imaginary one real in another.", "The dispersion's lines are in the reciprocal axes of the conventional cell, and run from Γ up to the wave that doubles the primitive cell. A point with * is interpolated, which is least sure for the lowest branches, and can make a real mode imaginary. A mode with * that lies below the lowest calculated one may be the interpolation's own error.", "A negative frequency is an imaginary one.", "Wavevectors q are in the reciprocal axes of the conventional cell.", "The remaining notes are on the crystal's structure and ground state.", "A real form can lie above another if it is made at high pressure or temperature. DFT can also misrank two forms, as r²SCAN puts rutile above anatase, and hcp Co above bcc.", "r²SCAN can give a metal moments that are too large, or that the real one lacks, and can choose the wrong order."], "caution": "Some of these results are doubtful; see the notes after them.", "structure": {"cell": {"a": 3.649}, "sites": [["Fe", "4a", 0, 0, 0]], "relaxed_in": "r²SCAN", "starting_structure": "a measured one from the Crystallography Open Database"}, "values": {"has_imaginary_modes": true, "most_imaginary_frequency_cm-1": -64, "most_imaginary_at": "q = (1/4, 1/4, 0)", "highest_frequency_cm-1": 326, "frequencies_at_zone_boundary_cm-1": {"L": [118, 118, 326], "X": [202, 202, 317]}, "dispersion_cm-1": {"(ζ, 0, 0)": {"ζ = 0": [0, 0, 0], "ζ = 1/4*": [66, 66, 92], "ζ = 1/2": [126, 126, 203], "ζ = 3/4*": [180, 180, 286], "ζ = 1": [202, 202, 317]}, "(ζ, ζ, 0)": {"ζ = 0": [0, 0, 0], "ζ = 1/4": [-64, 95, 169], "ζ = 1/3*": [-65, 125, 218], "ζ = 1/2": [67, 191, 274], "ζ = 3/4": [165, 241, 288], "ζ = 1": [202, 202, 317]}, "(ζ, ζ, ζ)": {"ζ = 0": [0, 0, 0], "ζ = 1/8*": [-18, -18, 113], "ζ = 1/6*": [-21, -21, 152], "ζ = 1/4*": [20, 20, 223], "ζ = 3/8*": [87, 87, 300], "ζ = 1/2": [118, 118, 326]}}, "density_of_states": {"bin_width_cm-1": 20, "percent_of_modes": [0, 1, 2, 3, 5, 8, 10, 10, 9, 7, 6, 6, 4, 7, 13, 6, 0], "percent_imaginary": 3.4}, "mean_frequency_cm-1": null, "zero_point_energy_meV_per_atom": null, "vibrational_entropy_J_per_K_mol_atoms": null, "isochoric_heat_capacity_J_per_K_mol_atoms": null}, "ground_state": {"method": "r²SCAN", "program": "our DFT code", "energy_above_hull_meV_per_atom": 102, "magnetic_order": "ferromagnetic"}, "notes_on_the_results": {"notes": ["The imaginary modes weren't calculated again with more k-points, although too few can make one where the bands are steep.", "There are imaginary modes at 1 of the 11 wavevectors that were calculated. The lowest calculated mode is 64i cm⁻¹ at q = (1/4, 1/4, 0). It moves the atoms mostly across the wavevector. So in r²SCAN the crystal would distort at 0 K, but that functional can invent such a mode in a magnetic metal. In our test it gave a stable ferromagnet (hcp Co) a mode of about 250i cm⁻¹ in two codes, where PBEsol has a real one at 266 cm⁻¹.", "The sums over the modes don't count as values, since they need every mode to be real. With every imaginary mode, which is 3.4% of all, taken as a real one of the same size, the sums over the zone give a mean frequency of 185 cm⁻¹, a zero-point energy of 34.5 meV per atom, and at 298 K an entropy of 32.0 and a heat capacity of 23.1 J/(K·mol of atoms).", "The forces are those of its calculated ferromagnetic order at 0 K.", "The remaining notes are on the crystal's structure and ground state.", "Another structure of this formula, a measured one (COD 9006587) in space group Im-3m, lies 102 meV per atom below the crystal."]}, "run_times": {"this_property": ["Our DFT code, r²SCAN single point, 3 runs (1 atom, 27,648 k-points, spin-polarised): 7 to 11 s each on 4 vCPUs (AMD EPYC), summing to 25 s.", "Our DFT code, r²SCAN single point, 10 runs (spin-polarised): from 25 s (2 atoms, 13,824 k-points) to 2.9 min (8 atoms, 3,456 k-points) on 16 vCPUs (AMD EPYC), summing to 16 min.", "phonopy, phonon spectrum and thermal properties from given force constants (1 atom): 2 s on 4 vCPUs (AMD EPYC).", "phonopy, phonon density of states from given force constants (1 atom): 4 s on 4 vCPUs (AMD EPYC).", "phonopy, phonon dispersion from given force constants (1 atom): 2 s on 4 vCPUs (AMD EPYC).", "Together these used 4.2 vCPU-hours."]}}